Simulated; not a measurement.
{"fragment": "Ru(PF3)5", "formula": "RuP5F15", "covered_by": "PF3*, 3 in the cell, or 1.9 a nm²", "face": "Ru(0001)", "about": "Part of a network of reactions for the thermal atomic layer deposition of Ru on itself. The slab was cut from the crystal at rev-vdW-DF2's lattice (a = 2.711, c = 4.276 Å), and is 6.4 Å thick, with its lowest 50% of atoms held. In rev-vdW-DF2's tests of this slab with Cl, CO and an adatom, a finer k-mesh than the energies' moved an energy of adsorption by up to 0.01 eV (0.5%), a wider cell (where the site was the same) by 0.01 eV (0.6%), and more held layers by 0.07 eV (3.3%), where the percentages are of those energies' mean size.", "method": "Plane-wave PAW DFT in our DFT code. rev-vdW-DF2 made the structures and vibrations, from starts that learned potentials proposed, and r²SCAN+rVV10, optB88-vdW and RPBE are single points on those structures. optB88-vdW is close kin to rev-vdW-DF2, so their agreement shows little. RPBE has no dispersion, so it binds large fragments too weakly, to the slab and to each other. A star marks what is adsorbed. Energies are electronic, with no zero-point energy unless they say so. PET-MAD ran with D3 dispersion. The slab is Ru100, with its lowest 50 atoms held, in a cell of 1.59 nm² by 27.5 Å, with a dipole correction. Its k-mesh is 2×2 shifted for structures and 3×3 shifted for energies, which are extrapolated from a Gaussian smearing of 0.2 eV. Each energy had a search for lower electronic states. rev-vdW-DF2's also tested for a magnet, and the other methods have spin only where it found one. In a bond or a structure the slab's atoms are marked (s) and the layer's (l), and z is from the slab's highest atom under the layer alone. Atoms count as bonded within 1.22 times the sum of their covalent radii plus 0.1 Å, and hollows of different stacking aren't told apart. Wavenumbers are with the slab held still, so by the reduced mass the stretch of a bond to one of its atoms is too low, by up to about half where that atom is much the lighter. The layer is held still too, so the stretch of a heavy atom's bond to one of its light atoms can be several times too low. The layer's copies are spectators, and whatever the equation names is added to them. Every structure has that same count, which stay whole on the slab but are arranged anew, and its energy is taken against the layer alone, as its own search arranged it, which needn't be the lowest way. What is added can squeeze the spectators into the rest of a small cell, which can cost more than on a wide face at this coverage. Only a metal atom that is added, bare or in a complex, may bond to spectators, and not if one of its ligands is their like. Any other bond to one counts as another species, and so as another step. Whether such a layer would form, or last at a process's temperature, isn't tested here.", "the_layer_alone_in_rev-vdW-DF2": {"copies_by_their_bonds": {"P to 1 Ru": 3}}, "known_errors": ["Against 9 binding energies of H, O and small molecules on Ru, Rh and Ir, derived from measurements, the mean absolute error was 0.33 eV (29% of the mean size) in rev-vdW-DF2, 0.49 (43%) in r²SCAN+rVV10, 0.33 (29%) in optB88-vdW and 0.29 (25%) in RPBE. In rev-vdW-DF2, all of them were too strong. RPBE's error is mostly that of NH₃ and two alkanes, which it binds too weakly or not at all. In rev-vdW-DF2, 7 differences between them of over 0.2 eV (0.61 on average) were 25% off, and 100% had the right sign. So rev-vdW-DF2 missed our pass mark (0.2 eV and 25%, with differences under 50% off and 85% right in sign). Trends between faces are barely tested. No measured case had a halogen, a precursor or a large ligand, or was on Mo or a compound.", "In all 26 whole reactions that were checked against tabulated enthalpies (of metal halides, carbonyls and RuO₄), all four methods put the way from the gaseous precursor to the film too far uphill, by a mean 1.6 to 1.9 eV a molecule (47% to 57% of the mean size). Their spread doesn't show this error, and how it's shared among the steps is unknown.", "That check is of clean faces. Among spectators only two values were checked, water's binding among O on Ru and CO's barrier to burning among O on Rh (with 0.44 of a layer, against the measured 0.5), and the mean absolute error was 0.18 eV (20% of the mean size) in rev-vdW-DF2, 0.33 (37%) in r²SCAN+rVV10, 0.18 (21%) in optB88-vdW and 0.27 (30%) in RPBE. These are too few for a pass.", "A lower arrangement may exist. A fragment that is no step's reactant has seldom had such a start.", "Of 161 random states and tops on covered faces, a search twice as long from another seed found one lower by over 0.1 eV for 29 (18%), by 1.12 eV at most, and only a higher one for 25. It found one for 1 of the 2 that had none.", "In 14 random cases with no spin in the narrower cells, VASP's r²SCAN+rVV10 gave the saddles' heights over their two ends within 0.008 eV of this program's on average (1.0% of their mean size), and 0.04 eV at worst."], "search": "The learned potential PET-MAD relaxed 56 starts, and then 32 changes to the lowest. The starts brought the free molecule down onto the layer or into a hole in it, or took its poses from the clean face, so a lower form may lie behind a barrier. Another learned potential relaxed the lowest again. DFT relaxed 5 of the proposed structures.", "reaction": "Ru(PF3)5(g) → Ru(PF3)5*", "its_energy_eV": {"covered": {"rev-vdW-DF2": -0.64, "r²SCAN+rVV10": -0.93, "optB88-vdW": -0.99, "RPBE": 0.46, "range": "1.45 eV, 192% of their mean size (0.35 eV without RPBE)", "signs": "differ, but only by RPBE's"}, "clean": {"rev-vdW-DF2": -0.51, "r²SCAN+rVV10": -0.79, "optB88-vdW": -0.74, "RPBE": 0.42}}, "rise_from_the_clean_face_eV": {"rev-vdW-DF2": -0.13, "r²SCAN+rVV10": -0.15, "optB88-vdW": -0.25, "RPBE": 0.05, "range": "0.30 eV, 207% of their mean size (0.12 eV without RPBE)", "signs": "differ, but only by RPBE's"}, "in_rev-vdW-DF2": {"bonded": "no bond to the slab", "bonded_on_the_clean_face": "no bond to the slab", "bonds_to_the_slab_Å": "none, and the nearest contact is 3.07 Å", "own_bonds_Å": {"Ru1–P3": 2.24, "F2–P3": 1.58, "P3–F4": 1.59, "P3–F5": 1.59, "Ru1–P7": 2.25, "F6–P7": 1.58, "P7–F8": 1.59, "P7–F9": 1.58, "Ru1–P11": 2.24, "F10–P11": 1.58, "P11–F12": 1.58, "P11–F13": 1.58, "Ru1–P15": 2.26, "F14–P15": 1.57, "P15–F16": 1.57, "P15–F17": 1.57, "Ru1–P19": 2.26, "F18–P19": 1.57, "P19–F20": 1.57, "P19–F21": 1.57}, "bader_charge_e": -0.09, "bader_charges_e": {"Ru1": -0.04, "F2": -0.79, "P3": 2.33, "F4": -0.81, "F5": -0.81, "F6": -0.79, "P7": 2.33, "F8": -0.81, "F9": -0.81, "F10": -0.79, "P11": 2.37, "F12": -0.79, "F13": -0.79, "F14": -0.79, "P15": 2.42, "F16": -0.78, "F17": -0.8, "F18": -0.78, "P19": 2.43, "F20": -0.78, "F21": -0.8}, "work_function_eV": {"the_layer_alone": 5.58, "with_it": 5.37}, "wavenumbers_cm-1": "6 10 16 17 19 21 25 35 38 39 42 48 52 69 71 73 81 82 169 170 175 178 195 198 207 208 210 211 214 217 298 309 311 326 343 346 348 350 362 366 384 390 391 470 478 480 484 506 765 786 798 801 803 807 815 818 824 830 859 868 870 871 901", "to_the_nearest_spectators_Å": ["F17–F(l) 3.07", "F2–F(l) 3.21", "F21–F(l) 3.28"], "structure_Å": "Ru1 0.00 0.00 4.85; F2 -1.30 3.04 5.00; P3 -0.85 1.90 4.01; F4 -2.17 1.88 3.14; F5 0.05 2.82 3.07; F6 1.17 -3.09 4.98; P7 0.84 -1.90 4.00; F8 0.01 -2.77 2.96; F9 2.23 -1.88 3.24; F10 0.19 -1.37 7.88; P11 0.01 -0.01 7.09; F12 1.10 0.84 7.87; F13 -1.27 0.50 7.88; F14 -2.29 -2.32 5.42; P15 -2.06 -0.91 4.77; F16 -3.25 -0.13 5.43; F17 -2.72 -1.19 3.37; F18 3.25 0.19 5.44; P19 2.06 0.93 4.74; F20 2.26 2.36 5.33; F21 2.72 1.16 3.34; F(l) -2.87 -4.23 3.05; F(l) -1.80 5.51 3.00; F(l) 5.67 -0.25 3.02"}, "run_times": ["a search for a fragment's layers with the learned potential PET-MAD (152 atoms): 3,733 s on 16 vCPUs (AMD EPYC).", "anneals by molecular dynamics, and relaxations with a learned potential, and not DFT (112 atoms): 30 s on one shared H100.", "relaxations with a learned potential, and not DFT, 2 runs (112 to 133 atoms): 1 to 3 s each on one shared H100.", "rev-vdW-DF2 relaxation of a slab in our DFT code, 9 runs (112 to 133 atoms): 169 to 1,262 s each on 16 vCPUs (AMD EPYC, Intel Xeon).", "rev-vdW-DF2 single point on a slab in our DFT code, with a search for lower electronic states, 3 runs (112 atoms): 56 to 1,360 s each on 16 vCPUs (AMD EPYC, Intel Xeon).", "a search for a fragment's poses with the learned potential PET-MAD (121 atoms): 1,424 s on 16 vCPUs (AMD EPYC).", "a search for a fragment's poses among spectators with the learned potential PET-MAD (133 atoms): 550 s on 16 vCPUs (AMD EPYC).", "r²SCAN+rVV10 single point on a slab in our DFT code, with a search for lower electronic states, 2 runs (112 to 133 atoms): 711 to 714 s each on 16 vCPUs (Intel Xeon).", "optB88-vdW single point on a slab in our DFT code, with a search for lower electronic states, 2 runs (112 to 133 atoms): 192 to 244 s each on 16 vCPUs (Intel Xeon).", "RPBE single point on a slab in our DFT code, with a search for lower electronic states, 2 runs (112 to 133 atoms): 227 to 280 s each on 16 vCPUs (Intel Xeon).", "a run of our DFT code that needed more memory (133 atoms): 345 s on 16 vCPUs (AMD EPYC).", "rev-vdW-DF2 single point on a slab in our DFT code, with a search for lower electronic states (133 atoms): 459 s on 32 vCPUs (AMD EPYC).", "rev-vdW-DF2 force constants of an adsorbate by finite differences in our DFT code, 4 runs (133 atoms): 1,218 to 2,449 s each on 16 vCPUs (AMD EPYC, Intel Xeon)."]}